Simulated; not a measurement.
{"material": "amorphous SiO₂/largely crystalline HfO₂ with an oxide layer of 50% B and 50% Sr", "family": "dipole layers between amorphous silica and largely crystalline hafnia", "design": {"dopant": "B", "codopant": "Sr", "share": 50}, "added_cations_1e14_per_cm2": {"B": 3.63, "Sr": 3.63}, "method": "Learned potentials made this structure. NEP89 quenched the two films, and PET-MAD relaxed them, and then, with every mass set to 25 u, melted the middle of the stack at 5000 K, held it at 3200 K for 4.5 ps, cooled it to 1400 K in 9 ps and then to 100 K, and relaxed it. r²SCAN at 500 eV (PAW, Γ point, dipole correction) then relaxed it for up to 12 steps, towards 0.12 eV/Å. Atoms tagged 0 stayed where the potentials put them, and those tagged 2 moved as one body. The undoped stacks' and crystalline oxides' values were calculated beforehand in the DFT code, with the same PAW files. A threshold shift is the vacuum step of a blank, which is the same stack with a layer of HfO₂, less this stack's.", "check_against_measurements": "This method missed its check: for six elements, differences between mean shifts were 0.32 V off, where 0.25 was allowed and predicting no change gives 0.44. That supports a large change's direction, and not its size. The other quantities are unchecked. No measured shift was compared for B. Measured with Sr alone, in other stacks: the most negative of five caps of unknown dose (Kirsch et al., Applied Physics Letters, 2008), whose shifts were 0.25 to 0.6 V in size (Sivasubramani et al., VLSI Symposium 2007).", "limits": "There is no silicon channel, gate metal or fixed charge, and the layer was put at the interface by hand. The potentials have no explicit long-range electrostatics. PET-MAD's energies favour large dipoles more than r²SCAN's do, so it probably exaggerates differences between layers. The slab's free faces can set its gap. The melt's height is fixed by an assumed volume for each oxide, which the added thickness mostly repeats.", "note": "This is one small glass. Its step scatters from glass to glass by 0.6 to 1.2 V, depending on the layer, so only the mean of many is a prediction. A state's shares are as the DFT code divides it among the atoms, and another division would give other shares.", "zero_of_the_shifts": "The blank only adds HfO₂ to HfO₂, which should shift nothing, yet its vacuum step lies 0.26 ± 0.05 V from that of the stack with no layer, for an unknown cause. So the zero of these shifts is unsure by about that much, and those from the blank were mostly more negative than the measured ones.", "threshold_shift_of_all_cells_V": {"mean": -0.779, "standard_error": 0.09, "cells": 127, "mean_from_the_stack_with_no_layer": -0.516}, "r2SCAN": {"vacuum_step_hafnia_less_silica_eV": -0.634, "slab_gap_eV": 4.326, "highest_filled_state_shares": {"Si": 0.0, "O": 0.95, "Hf": 0.05, "Sr": 0.0, "B": 0.0}, "lowest_empty_state_shares": {"Si": 0.06, "O": 0.57, "Hf": 0.19, "Sr": 0.11, "B": 0.07}, "threshold_shift_V": -1.283, "largest_force_left_eV_per_angstrom": 0.117, "dopants": {"B": {"effective_coordination_number": 2.71, "oxygen_bond_angstrom": 1.34, "share_of_its_oxygens_on_Si": 0.1, "share_of_its_oxygens_on_Hf": 0.5}, "Sr": {"effective_coordination_number": 4.27, "oxygen_bond_angstrom": 2.467, "share_of_its_oxygens_on_Si": 0.33, "share_of_its_oxygens_on_Hf": 0.4}}, "Si_O_Si_bridges": 46, "oxygens_on_one_Si": 4, "O_O_bonds": 0}, "structure_from_the_learned_potentials": {"cell_angstrom": [10.5, 10.5, 29.0], "elements": "Si Si O O Si O Si O O O O O Si O O O Si O O O O Si O O Si O O O O O Si O O O O O O Si O O Si O O O Si O O O O O O Si O Si O O O Si O Si Si O Si Si Si Si Si O Si O Si O O O O Hf O Hf O O Hf O O Hf Hf Hf O Hf Hf O Hf O O O O O O O O Hf Hf O O O Hf Hf O Hf O O O O O Hf O O Hf Hf O O O Hf O O O O O Hf O O O Hf Hf O O O O Hf Hf Hf O O O O Sr B O O Sr O B O O O O O Sr O O B Sr B", "tags": "111011001010100101001111001110011000111011100111001000000111101000000110222122221111121121111222212122212212221121122211112111211122212211212121111111111111111111", "positions_angstrom": [[9.889, 7.286, 11.816], [9.934, 4.418, 11.417], [9.54, 7.456, 10.202], [8.092, 8.083, 7.851], [0.188, 2.757, 9.142], [8.696, 7.412, 12.816], [3.524, 4.917, 7.877], [3.116, 3.634, 6.932], [2.09, 9.378, 10.465], [4.098, 6.416, 5.385], [4.185, 3.201, 11.521], [0.769, 2.7, 5.956], [1.58, 9.553, 12.0], [2.774, 8.664, 6.355], [2.64, 6.227, 7.518], [7.69, 1.442, 9.77], [5.498, 5.743, 6.017], [0.191, 4.127, 10.014], [1.29, 6.825, 5.429], [4.812, 10.078, 5.949], [4.714, 8.692, 10.262], [4.381, 4.672, 10.76], [0.135, 5.755, 12.052], [3.808, 0.602, 10.92], [6.309, 0.128, 6.143], [5.06, 5.32, 7.524], [5.464, 8.656, 12.775], [3.968, 5.842, 11.714], [3.432, 4.572, 9.432], [6.863, 2.955, 7.586], [2.055, 2.389, 6.912], [5.215, 2.033, 9.392], [4.685, 10.484, 14.666], [10.346, 6.828, 7.77], [1.585, 2.335, 8.47], [8.13, 5.674, 8.864], [0.801, 0.468, 12.332], [7.417, 0.66, 11.169], [6.128, 1.403, 11.859], [6.619, 6.899, 5.961], [10.167, 1.485, 11.763], [10.332, 1.549, 10.158], [6.718, 7.015, 10.836], [3.594, 10.123, 8.384], [2.75, 7.057, 6.124], [8.352, 4.785, 11.278], [5.952, 4.644, 10.243], [7.095, 9.6, 10.952], [6.418, 1.572, 5.384], [9.166, 7.465, 5.529], [8.704, 0.863, 12.134], [3.431, 10.082, 6.778], [10.021, 4.987, 6.019], [7.791, 7.989, 6.244], [2.642, 0.963, 6.414], [6.151, 4.342, 5.41], [6.517, 0.387, 7.728], [4.26, 9.215, 13.787], [0.643, 8.258, 12.26], [3.574, 9.804, 9.955], [4.82, 1.847, 10.955], [9.66, 3.036, 7.939], [7.269, 5.559, 10.293], [9.029, 7.041, 8.69], [10.364, 6.546, 6.159], [6.956, 3.012, 5.953], [6.589, 1.735, 8.614], [8.534, 3.008, 5.557], [9.867, 3.431, 6.364], [10.213, 3.046, 12.302], [5.996, 8.419, 11.23], [7.341, 9.453, 5.69], [5.983, 7.351, 23.61], [8.376, 9.1, 21.603], [3.176, 0.35, 23.558], [5.513, 3.854, 18.08], [5.654, 2.1, 21.799], [9.792, 0.346, 22.088], [5.983, 0.351, 23.61], [3.126, 9.101, 21.601], [0.293, 7.194, 18.18], [9.527, 0.327, 19.984], [1.479, 5.581, 17.845], [2.895, 2.092, 19.477], [0.261, 3.838, 18.21], [7.127, 9.1, 23.188], [0.15, 3.737, 16.014], [8.102, 2.082, 19.451], [4.541, 7.35, 22.083], [5.662, 7.488, 16.106], [2.797, 9.055, 19.484], [8.283, 9.483, 15.532], [5.17, 3.602, 16.007], [5.654, 5.6, 21.798], [3.125, 2.101, 21.601], [0.734, 0.347, 23.614], [3.125, 5.603, 21.601], [4.199, 1.922, 17.93], [8.424, 3.851, 23.562], [8.078, 5.54, 19.44], [1.879, 5.597, 23.188], [5.983, 3.851, 23.612], [0.404, 9.099, 21.8], [4.238, 5.586, 17.946], [7.128, 5.599, 23.189], [1.879, 2.098, 23.188], [9.516, 3.824, 19.938], [7.128, 2.099, 23.189], [0.733, 3.848, 23.616], [3.174, 3.85, 23.556], [7.015, 7.324, 19.683], [4.276, 7.336, 19.91], [8.375, 2.101, 21.604], [5.528, 7.342, 18.219], [4.151, 9.167, 18.022], [3.175, 7.35, 23.56], [9.791, 7.348, 22.089], [4.542, 3.851, 22.084], [4.26, 0.373, 20.012], [9.54, 7.484, 19.782], [6.983, 3.779, 19.578], [2.893, 5.574, 19.431], [0.403, 5.598, 21.802], [6.98, 0.356, 19.865], [1.541, 1.977, 17.786], [1.765, 7.294, 19.679], [0.403, 2.098, 21.803], [5.506, 0.289, 18.454], [4.289, 3.794, 19.84], [1.744, 3.806, 19.629], [0.735, 7.348, 23.613], [1.88, 9.097, 23.187], [9.791, 3.848, 22.089], [9.481, 5.494, 18.013], [8.424, 7.35, 23.563], [8.424, 0.349, 23.561], [6.654, 9.135, 18.015], [8.078, 9.119, 19.499], [4.543, 0.352, 22.085], [0.303, 0.424, 18.413], [5.654, 9.101, 21.798], [9.527, 2.101, 18.019], [8.375, 5.602, 21.603], [6.719, 5.574, 17.868], [3.122, 1.821, 15.737], [9.631, 3.212, 15.47], [1.237, 9.125, 17.993], [9.663, 7.802, 16.514], [7.862, 7.088, 14.932], [2.836, 9.48, 13.018], [4.762, 6.996, 15.255], [9.172, 9.728, 17.761], [1.758, 0.371, 19.81], [3.839, 7.823, 14.61], [8.631, 2.72, 14.909], [3.18, 3.979, 14.749], [7.014, 0.967, 15.144], [4.783, 5.69, 14.824], [6.71, 1.895, 17.798], [4.367, 4.397, 15.224], [2.477, 5.919, 13.403], [9.037, 9.038, 16.535]]}, "structure_after_r2SCAN": {"cell_angstrom": [10.5, 10.5, 29.0], "elements": "Si Si O O Si O Si O O O O O Si O O O Si O O O O Si O O Si O O O O O Si O O O O O O Si O O Si O O O Si O O O O O O Si O Si O O O Si O Si Si O Si Si Si Si Si O Si O Si O O O O Hf O Hf O O Hf O O Hf Hf Hf O Hf Hf O Hf O O O O O O O O Hf Hf O O O Hf Hf O Hf O O O O O Hf O O Hf Hf O O O Hf O O O O O Hf O O O Hf Hf O O O O Hf Hf Hf O O O O Sr B O O Sr O B O O O O O Sr O O B Sr B", "tags": "111011001010100101001111001110011000111011100111001000000111101000000110222122221111121121111222212122212212221121122211112111211122212211212121111111111111111111", "positions_angstrom": [[9.859, 7.276, 11.779], [9.882, 4.381, 11.396], [9.566, 7.475, 10.168], [8.092, 8.083, 7.851], [0.186, 2.74, 9.138], [8.606, 7.378, 12.687], [3.524, 4.917, 7.877], [3.116, 3.634, 6.932], [2.074, 9.348, 10.466], [4.098, 6.416, 5.385], [4.162, 3.179, 11.496], [0.769, 2.7, 5.956], [1.56, 9.512, 12.001], [2.774, 8.664, 6.355], [2.64, 6.227, 7.518], [7.688, 1.435, 9.768], [5.498, 5.743, 6.017], [0.177, 4.105, 10.015], [1.29, 6.825, 5.429], [4.812, 10.078, 5.949], [4.691, 8.663, 10.216], [4.355, 4.654, 10.745], [0.062, 5.727, 12.025], [3.798, 0.576, 10.913], [6.309, 0.128, 6.143], [5.06, 5.32, 7.524], [5.422, 8.517, 12.72], [3.923, 5.822, 11.685], [3.408, 4.549, 9.418], [6.863, 2.955, 7.586], [2.055, 2.389, 6.912], [5.21, 2.013, 9.384], [4.694, 10.169, 14.711], [10.346, 6.828, 7.77], [1.585, 2.335, 8.47], [8.13, 5.674, 8.864], [0.79, 0.442, 12.322], [7.395, 0.634, 11.152], [6.112, 1.383, 11.848], [6.619, 6.899, 5.961], [10.151, 1.449, 11.742], [10.33, 1.521, 10.14], [6.693, 6.991, 10.754], [3.594, 10.123, 8.384], [2.75, 7.057, 6.124], [8.299, 4.721, 11.246], [5.923, 4.615, 10.22], [7.05, 9.582, 10.94], [6.418, 1.572, 5.384], [9.166, 7.465, 5.529], [8.694, 0.813, 12.107], [3.431, 10.082, 6.778], [10.021, 4.987, 6.019], [7.791, 7.989, 6.244], [2.642, 0.963, 6.414], [6.151, 4.342, 5.41], [6.517, 0.387, 7.728], [4.213, 8.985, 13.751], [0.601, 8.239, 12.256], [3.553, 9.781, 9.95], [4.804, 1.826, 10.942], [9.66, 3.036, 7.939], [7.237, 5.527, 10.259], [9.029, 7.041, 8.69], [10.364, 6.546, 6.159], [6.956, 3.012, 5.953], [6.589, 1.735, 8.614], [8.534, 3.008, 5.557], [9.867, 3.431, 6.364], [10.175, 3.012, 12.284], [5.969, 8.374, 11.182], [7.341, 9.453, 5.69], [5.84, 6.902, 23.239], [8.232, 8.651, 21.232], [3.032, -0.099, 23.186], [5.382, 3.424, 17.737], [5.511, 1.652, 21.428], [9.649, -0.102, 21.717], [5.84, -0.098, 23.239], [2.983, 8.652, 21.229], [0.158, 6.76, 17.826], [9.386, -0.096, 19.617], [1.348, 5.149, 17.476], [2.763, 1.656, 19.117], [0.133, 3.399, 17.852], [6.984, 8.651, 22.816], [0.034, 3.35, 15.643], [7.968, 1.636, 19.074], [4.398, 6.901, 21.712], [5.566, 7.059, 15.794], [2.66, 8.616, 19.117], [8.212, 9.168, 15.208], [5.015, 3.219, 15.665], [5.511, 5.151, 21.427], [2.982, 1.652, 21.23], [0.59, -0.102, 23.242], [2.982, 5.154, 21.23], [4.073, 1.503, 17.578], [8.28, 3.402, 23.191], [7.954, 5.102, 19.076], [1.736, 5.148, 22.817], [5.84, 3.402, 23.241], [0.261, 8.65, 21.429], [4.104, 5.151, 17.589], [6.985, 5.15, 22.817], [1.735, 1.649, 22.817], [9.382, 3.377, 19.555], [6.985, 1.65, 22.817], [0.59, 3.399, 23.245], [3.031, 3.401, 23.185], [6.877, 6.88, 19.35], [4.125, 6.89, 19.552], [8.232, 1.652, 21.233], [5.406, 6.898, 17.901], [4.021, 8.698, 17.663], [3.032, 6.902, 23.188], [9.648, 6.899, 21.717], [4.399, 3.402, 21.713], [4.12, -0.083, 19.622], [9.398, 7.026, 19.414], [6.851, 3.331, 19.212], [2.752, 5.138, 19.068], [0.26, 5.149, 21.43], [6.828, -0.078, 19.47], [1.406, 1.556, 17.432], [1.617, 6.856, 19.315], [0.26, 1.65, 21.432], [5.363, -0.164, 18.057], [4.15, 3.359, 19.478], [1.606, 3.37, 19.267], [0.592, 6.899, 23.242], [1.737, 8.648, 22.816], [9.648, 3.399, 21.718], [9.349, 5.06, 17.632], [8.281, 6.902, 23.192], [8.281, -0.1, 23.19], [6.532, 8.678, 17.66], [7.937, 8.681, 19.144], [4.4, -0.097, 21.714], [0.177, -0.011, 18.059], [5.51, 8.652, 21.426], [9.385, 1.661, 17.622], [8.232, 5.153, 21.232], [6.595, 5.141, 17.523], [2.954, 1.404, 15.409], [9.402, 3.069, 15.144], [1.117, 8.691, 17.629], [9.566, 7.409, 16.133], [7.726, 6.711, 14.686], [2.81, 9.469, 13.03], [4.597, 6.633, 14.993], [9.059, 9.278, 17.444], [1.618, -0.063, 19.452], [3.708, 7.543, 14.404], [8.282, 2.817, 14.65], [2.994, 3.549, 14.429], [6.983, 0.759, 14.96], [4.459, 5.34, 14.588], [6.589, 1.462, 17.412], [4.159, 3.995, 14.93], [2.311, 5.622, 13.307], [8.946, 8.655, 16.184]]}, "run_times": ["melt and quench of 2 cells with the learned potential PET-MAD, 64 runs (162 atoms): 2,868 to 6,389 s each on 4 vCPUs (AMD EPYC).", "r²SCAN relaxation, 128 runs (162 atoms): 114 to 1,656 s each on 16 vCPUs (AMD EPYC, Intel Xeon).", "HSE06 single point, 4 runs (162 atoms): 556 to 766 s each on 16 vCPUs (AMD EPYC, Intel Xeon)."]}